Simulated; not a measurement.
{"formula": "YMnO3", "space_group": "P6_3cm", "property": "relaxed structure and ground state", "method": {"name": "PBE+D3", "program": "dft", "in_general": "The crystal is relaxed with density functional theory in a plane-wave PAW code, using PBE+D3, with spin. That is PBE, a GGA functional, with the D3(BJ) correction for dispersion forces. DFT starts from a learned potential's guess (PET-MAD or PET-OMat) where that lies near the starting structure, and from the starting structure too where the guess goes far. A few collinear magnetic orders are tried wherever a moment survives, and the relaxation keeps the starting symmetry unless such an order lowers it. All this is at 0 K, for perfectly ordered crystals, without zero-point energy, spin–orbit coupling or a Hubbard U."}, "values": {"volume_Å3_per_atom": 12.33, "density_g_per_cm3": 5.17, "formation_energy_eV_per_atom": -2.727, "band_gap_eV": 0.62, "least_direct_gap_eV": 0.63, "magnetic_order": "antiferromagnetic", "net_spin_moment_μB_per_formula_unit": 0.0, "largest_atomic_spin_moment_μB": 3.04}, "structure": {"cell": {"a": 6.1, "c": 11.478}, "sites": [["Y", "2a", 0, 0, 0], ["Y", "4b", "1/3", "2/3", 0.047], ["Mn", "6c", 0.3341, 0, 0.2773], ["O", "2a", 0, 0, 0.2996], ["O", "4b", "1/3", "2/3", 0.2586], ["O", "6c", 0.305, 0, 0.1145], ["O", "6c", 0.361, 0, 0.4397]], "relaxed_in": "PBE+D3", "starting_structure": "a measured one from the Crystallography Open Database", "before_relaxation": {"space_group": "P6_3cm", "cell": {"a": 6.139, "c": 11.407}, "sites": [["Y", "2a", 0, 0, 0], ["Y", "4b", "1/3", "2/3", 0.0408], ["Mn", "6c", 0.3352, 0, 0.2743], ["O", "2a", 0, 0, 0.2961], ["O", "4b", "1/3", "2/3", 0.2557], ["O", "6c", 0.3083, 0, 0.1116], ["O", "6c", 0.3587, 0, 0.4371]]}}, "measured": ["Measured at 293 K: a = 6.139 Å and c = 11.407 Å (Acta Crystallographica C, 2001; COD 2011820). The relaxed volume is 0.7% smaller. In the measured cell, the relaxed fractional coordinates put every atom within 0.04 Å of its measured place."], "notes_on_the_results": {"notes": ["Relaxed YMnO₃: space group P6_3cm, 30 atoms in the primitive cell, 12.33 Å³ per atom, 5.17 g/cm³", "Neighbours: Y1 and Y2 have 7 O at 2.26 to 2.43 Å. Mn has 5 O at 1.87 to 2.05 Å [MnO₅ trigonal bipyramid]. O1 and O2 have 3 Mn at 2.04 to 2.05 Å and 1 Y at 2.30 to 2.43 Å. O3 and O4 have 1 Mn at 1.87 to 1.88 Å and 3 Y at 2.26 to 2.31 Å. The shortest Y–Mn distance is 3.27 Å, Mn–Mn 3.52 Å and Y–Y 3.52 Å.", "Formation energy: −2.727 eV per atom, from hcp Y (space group P6_3/mmc), antiferromagnetic γ-Mn (space group I4/mmm, not its usual form) and O₂ molecules.", "Magnetism: undecided, since the lowest states are too close to rank with confidence. One has a net moment of 1.3 μB per formula unit, and the results here are for another, which is antiferromagnetic, with no net moment. Spins are opposed in 2/3 of the Mn–Mn pairs at 3.52 Å. The moments within atomic spheres, whose radii are about 0.4 of each atom's shortest bond and so grow with it, are Mn ±3.04 and ±2.93; O4 ±0.03 μB.", "This is the lowest state found from 13 collinear starts. On the structure relaxed from parallel spins, rougher runs with fewer k-points give the states these energies in meV per Mn, by the share of Mn–Mn pairs that are opposed: this order (2/3 at 3.55 Å and 5/9 at 6.07 Å), −66; 2/3 at 3.55 Å and 4/9 at 6.07 Å, −66; 2/3 at 3.55 Å and 2/3 at 6.07 Å, −62; 4/9 at 3.55 Å and 2/9 at 6.07 Å, −40; parallel, 0. With each relaxed and with the full k-points, this state lies 72 meV per Mn below parallel spins. The list leaves out further states, from −40 up. In the list, the state at 0 is a metal.", "Band gap (PBE+D3): 0.62 eV, indirect, from a point near k = (0.33, 0, 0.5) to Γ. The least direct gap is 0.63 eV, at Γ. Here k is in the reciprocal axes of the conventional cell."]}, "run_times": {"this_calculation": ["PBE+D3 single point, 5 runs (30 atoms, spin-polarised): from 21 s (32 k-points) to 71 s (100 k-points, light settings) on 4 vCPUs, summing to 4.5 min.", "PBE+D3 single point, 16 runs (spin-polarised): from 14 s (30 atoms, 75 k-points, light settings) to 2.0 min (30 atoms, 144 k-points) on 16 vCPUs, summing to 12 min.", "PBE+D3 relaxation, 4 runs (spin-polarised): from 42 s (30 atoms, 75 k-points, 5 steps) to 93 s (30 atoms, 144 k-points, 5 steps) on 16 vCPUs (AMD EPYC), summing to 4.6 min.", "PBE+D3 single point with band energies, 2 runs (30 atoms, 144 k-points, spin-polarised): 63 s (bands at 37 k-points) and 3.9 min (bands at 210 k-points) on 16 vCPUs.", "s-dftd3, D3 dispersion energies at several volumes (30 atoms): 1 s on 4 vCPUs (AMD EPYC).", "Together these used 6.0 vCPU-hours."]}}